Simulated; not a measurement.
{"formula": "KVPS5", "space_group": "C2/m", "property": "refractive index and optical absorption", "method": {"name": "r²SCAN+rVV10 by independent particles, moved to HSE06's gap, without excitons, local fields, phonons or spin–orbit coupling", "program": "dft", "known_error": "We have no test on magnets, and in our tests on 54 other crystals with direct gaps over 1.2 eV, it missed the refractive index measured below the gap by 3% on average."}, "notes": ["HSE06 can open a false gap in a magnetic chalcogenide, pnictide or intermetallic compound of V, Cr, Fe, Co or Ni that is really a metal, or make a real gap far too wide: in one of our tests three times the measured one.", "The onsets share the error of HSE06's gap. In our tests on 44 magnetic insulators of 3d metals, HSE06 missed the measured gap, mostly an edge of absorption, by 0.7 eV on average, and was usually too wide.", "Coordinates of k are in the reciprocal axes of the conventional cell.", "The remaining notes are on the crystal's structure and ground state.", "r²SCAN+rVV10 can choose the wrong magnetic order, or give one to a crystal that really has none."], "caution": "Some of these results are doubtful; see the notes after them.", "values": {"refractive_index_at_long_wavelengths": 2.45, "electronic_permittivity": 5.99, "refractive_index_at_589_nm": 2.54, "refractive_index_at_589_nm_by_polarisation": {"at 36° from a": 2.44, "at 45° from c": 2.54, "along b": 2.63}, "birefringence_at_long_wavelengths": 0.384, "birefringence_at_589_nm": 0.188, "abbe_number": null, "onset_of_direct_absorption_at_1_per_μm_eV": 1.49, "onset_above_band_gap_eV": 0.12, "onset_of_direct_absorption_at_10_per_μm_eV": 2.47, "direct_absorption_at_589_nm_per_μm": 2.3, "efficiency_of_an_ideal_solar_cell_0.5_μm_thick_by_direct_absorption_percent": 28.4}, "structure": {"cell": {"a": 17.452, "b": 6.872, "c": 6.353, "beta": 98.47}, "sites": [["K", "4i", 0.2339, 0, 0.235], ["V", "4g", 0, 0.2116, 0], ["P", "4i", 0.3666, 0, 0.7901], ["S", "4i", 0.0627, 0, 0.8228], ["S", "4i", 0.2512, 0, 0.7432], ["S", "4i", 0.4176, 0, 0.106], ["S", "8j", 0.0851, 0.2603, 0.3295]], "relaxed_in": "r²SCAN+rVV10", "starting_structure": "a guess, made by putting other elements into another crystal's structure, and relaxing or resizing it with learned potentials"}, "ground_state": {"method": "r²SCAN+rVV10", "program": "dft", "energy_above_hull_meV_per_atom": 0, "magnetic_order": "ferromagnetic", "kind_of_order_is_decided_in_this_method": false}, "notes_on_the_results": {"notes": ["Every transition is moved up by 1.01 eV, which makes the least direct gap 1.49 eV, as in HSE06. The band gap in HSE06 is 1.37 eV, and without phonons nothing is absorbed between the two.", "The transition across r²SCAN+rVV10's least direct gap, at a point near k = (0, 0.18, 0.5), is weak: its Kane energy 2|p|²/m is 0.03 eV, as a mean over polarisations. No transition at that point up to 3.0 eV higher has a mean Kane energy of 1 eV.", "The polarisations' onsets lie close together: their spread, from where one reaches 1 per μm to where all do, is 0.04 eV.", "Up to 8 eV, the mean ε₂, smoothed by 0.1 eV, has 5 peaks, of which the lowest in energy and the most prominent are 2.1 at 1.7 eV, 2.9 at 2.7 eV, 4.0 at 3.6 eV and 5.2 at 5.1 eV.", "Light of 589 nm lies above the direct gap, so the index there is the real part of a complex one, which we haven't tested and which can change fast with the wavelength. The mean index rises by 0.1235 from 656 to 486 nm, for an Abbe number of 12.5, which doesn't count, since the crystal absorbs at or near those wavelengths.", "Sunlight (AM1.5G) offers 34.0 mA/cm² above the band gap of 1.37 eV, of which a film 500 nm thick on a mirror, with no reflection at its front, absorbs 28.9 by direct transitions. With only the radiative loss of a perfect absorber with that gap, a film's efficiency would be 28.4%. That is as uncertain as the absorption near the edge.", "The shift exceeds the gap that it corrects, so the strength of the absorption near the edge is uncertain. Where that absorption is strong, the index is uncertain too, even at long wavelengths. In a magnet one shift for all transitions is crude, and those within an ion's own shell, which colour many such crystals, are missing.", "The remaining notes are on the crystal's structure and ground state.", "The magnetic order is undecided, since the lowest states are too close to rank with confidence.", "Calculated moments can open a gap as narrow as this crystal's in one that is really a metal, as r²SCAN's do in TaSe₂, though a real gap may also be wider."]}, "run_times": {"this_property": ["HSE06 single point with band energies (16 atoms, 24 k-points, bands at 5 k-points, spin-polarised): 40 s on 16 vCPUs (AMD EPYC).", "r²SCAN+rVV10 single point with independent-particle optics (16 atoms, 120 k-points, 60-point k-mesh for the optics, 138 bands, k·p interpolation between the k-points, spin-polarised): 2.0 min on 16 vCPUs (Intel Xeon).", "r²SCAN+rVV10 single point with independent-particle optics (16 atoms, 120 k-points, 1 k-point for the optics, 31 empty bands, spin-polarised): 5.6 min on 16 vCPUs (Intel Xeon).", "Together these used 2.2 vCPU-hours."]}}